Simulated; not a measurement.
{"formula": "GaS", "space_group": "P6_3/mmc", "property": "sound speeds, the Debye temperature, and rough estimates of the thermal conductivity", "method": {"name": "Christoffel's equation for sound, starting from the crystal as relaxed in vdW-DF-cx", "program": "VASP 6.6.1", "run_in": "vdW-DF-cx", "by_quantity": ["Debye temperature, longitudinal speed of sound, transverse speed of sound: vdW-DF-cx, from the elastic constants"], "in_general": "The elastic constants, from strained cells in the ground state's own method, give the speeds and the Debye temperature. Cahill's model gives the conductivity of a glass, and Slack's formula a rough one for the crystal, with no scattering calculated and the anharmonicity guessed from Poisson's ratio. In our test on 51 measured crystals, with r²SCAN's elastic constants, Slack's was typically off by a factor of 2.6, either way. The ground state's own program gives the stresses. Our own scripts fit the elastic constants to them, and apply the published formulas."}, "values": {"longitudinal_sound_speed_of_a_polycrystal_in_km/s": 3.95, "shear_sound_speed_of_a_polycrystal_in_km/s": 2.35, "Debye_mean_of_the_sound_speeds_in_km/s": 2.37, "highest_sound_speed_in_any_direction_in_km/s": 5.35, "lowest_sound_speed_in_any_direction_in_km/s": 1.61, "acoustic_impedance_of_a_polycrystal_in_MRayl": 15.5, "Debye_temperature_from_the_elastic_constants_in_K": 254, "least_lattice_thermal_conductivity_at_300_K_by_Cahill's_model_in_W/(m_K)": 0.59, "lattice_thermal_conductivity_at_300_K_by_Slack's_formula_in_W/(m_K)": 3.2}, "structure": {"cell": {"a": 3.583, "c": 15.537}, "sites": [["Ga", "4f", "1/3", "2/3", 0.1714], ["S", "4f", "1/3", "2/3", 0.6008]], "relaxed_in": "vdW-DF-cx", "starting_structure": "a measured one from the Crystallography Open Database"}, "notes_on_the_results": {"notes": ["Sound, from the elastic constants by VASP's vdW-DF-cx: in a polycrystal 3.95 km/s lengthwise and 2.35 in shear, from a bulk modulus of 32.3 GPa, a shear modulus of 21.6 GPa and a density of 3.91 g/cm³. Its acoustic impedance is 15.5 MRayl.", "The three waves' speeds in km/s are 5.35, 3.27 and 1.61 along a; 2.86, 1.61 and 1.61 along c. Over all directions they range from 1.61 to 5.35.", "Debye temperature: 254 K, from a mean speed of 2.37 km/s, which is over the single crystal's directions and weights the slowest waves most.", "Cahill's model gives 0.59 W/(m K) at 300 K for the conductivity that its lattice would have as a glass, which is roughly the least that it could have.", "Slack's formula gives 3.2 W/(m K) at 300 K, for 8 atoms in the primitive cell and a Grüneisen parameter of 1.39, which is only guessed from Poisson's ratio, 0.23. No scattering of phonons was calculated."]}, "run_times": {"this_calculation": ["The learned potential PET-OMat, finite-difference Hessian to precondition DFT's relaxation, 5 runs (8 atoms): 10 to 13 s each on 4 vCPUs (AMD EPYC), summing to 56 s.", "VASP, vdW-DF-cx relaxation in a fixed cell for the elastic constants, 5 runs (8 atoms, 128 k-points): from 57 s (2 steps) to 4.2 min (3 steps) on 16 vCPUs, summing to 11 min.", "Together these used 3.1 vCPU-hours."]}}